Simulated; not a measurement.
{"formula": "La2TaO4Cl3", "space_group": "Pmmn", "property": "refractive index and optical absorption", "method": {"name": "r²SCAN by independent particles, moved to HSE06's gap, without excitons, local fields, phonons or spin–orbit coupling", "program": "dft", "known_error": "In our tests on 54 crystals with direct gaps over 1.2 eV, it missed the refractive index measured below the gap by 3% on average, while Abbe numbers were about a quarter too high, and absorption near the edge was often only half the measured."}, "notes": ["r²SCAN misplaces the f levels of La, so the transitions from or to them are unreliable.", "The onsets share the error of HSE06's gap. In our tests on 35 oxides of early transition metals to which it gave over 4 eV, HSE06's gap was always wider than the measured one, mostly an edge of absorption, by 1.0 eV on average.", "The remaining notes are on the crystal's structure and ground state.", "In a wide-gap oxide of Ti, V, Nb, Ta, Mo or W, the gap in r²SCAN is typically 0 to 15% below the measured edge of absorption, by our tests."], "caution": "Some of these results are doubtful; see the notes after them.", "values": {"refractive_index_at_long_wavelengths": 1.97, "electronic_permittivity": 3.87, "refractive_index_at_589_nm": 2.01, "refractive_index_at_589_nm_by_polarisation": {"along a": 2.04, "along b": 1.98, "along c": 1.99}, "birefringence_at_long_wavelengths": 0.053, "birefringence_at_589_nm": 0.057, "abbe_number": 37, "onset_of_direct_absorption_at_1_per_μm_eV": 5.63, "onset_above_band_gap_eV": 0.32, "onset_of_direct_absorption_at_10_per_μm_eV": 6.04, "direct_absorption_at_589_nm_per_μm": 0, "efficiency_of_an_ideal_solar_cell_0.5_μm_thick_by_direct_absorption_percent": 0.0}, "structure": {"origin_choice": 2, "cell": {"a": 3.964, "b": 15.638, "c": 18.081}, "sites": [["La", "2a", 0.25, 0.25, 0.1324], ["La", "2a", 0.25, 0.25, 0.6556], ["La", "4e", 0.25, 0.0754, 0.386], ["La", "4e", 0.25, 0.5993, 0.1011], ["Ta", "2b", 0.25, 0.75, 0.5158], ["Ta", "4e", 0.25, 0.5581, 0.7968], ["O", "2a", 0.25, 0.25, 0.4911], ["O", "2b", 0.25, 0.75, 0.4097], ["O", "4e", 0.25, 0.0445, 0.8572], ["O", "4e", 0.25, 0.0507, 0.1981], ["O", "4e", 0.25, 0.5586, 0.6942], ["O", "4e", 0.25, 0.6477, 0.5687], ["O", "4e", 0.25, 0.6653, 0.8405], ["Cl", "2a", 0.25, 0.25, 0.3004], ["Cl", "2a", 0.25, 0.25, 0.8517], ["Cl", "2b", 0.25, 0.75, 0.9996], ["Cl", "4e", 0.25, 0.0636, 0.5618], ["Cl", "4e", 0.25, 0.0826, 0.0267], ["Cl", "4e", 0.25, 0.6324, 0.2734]], "relaxed_in": "r²SCAN", "starting_structure": "a calculated one from the Materials Project"}, "ground_state": {"method": "r²SCAN", "program": "dft", "energy_above_hull_meV_per_atom": 7, "magnetic_order": "none"}, "notes_on_the_results": {"notes": ["Every transition is moved up by 0.96 eV, which makes the least direct gap 5.31 eV, as in HSE06. That is also its band gap.", "The transition across r²SCAN's least direct gap, at Γ, is forbidden or nearly so: its Kane energy 2|p|²/m is under 0.01 eV. The first transition at that point whose mean Kane energy is 1 eV or more lies 0.49 eV higher.", "Direct absorption that is under 1 per μm, but can still matter in a thick piece, begins at the least direct gap of 5.31 eV.", "Some polarisation reaches 1 per μm at 5.58 eV, and at 5.71 eV all of them do, a spread of 0.13 eV. By axis, it is first reached at 5.58 eV along a, 5.64 eV along b and 5.71 eV along c.", "Up to 12 eV, the mean ε₂, smoothed by 0.1 eV, has peaks of 4.3 at 6.4 eV and 6.6 at 8.5 eV.", "Spin–orbit coupling, which is left out, narrows the least direct gap by 0.06 eV, and may move the onsets by as much."]}, "run_times": {"this_property": ["HSE06 single point with band energies (60 atoms, 6 k-points, bands at 8 k-points): 2.0 min on 32 vCPUs (Intel Xeon).", "r²SCAN single point with independent-particle optics (60 atoms, 16 k-points, 4-point k-mesh for the optics, 632 bands, k·p interpolation between the k-points): 2.9 min on 16 vCPUs (Intel Xeon).", "r²SCAN single point with independent-particle optics (60 atoms, 16 k-points, 1 k-point for the optics, 290 empty bands): 95 s on 16 vCPUs (Intel Xeon).", "Together these used 2.3 vCPU-hours."]}}